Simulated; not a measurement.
{"formula": "Li2SrGeO2S2", "space_group": "C2", "property": "refractive index and optical absorption", "method": {"name": "r²SCAN by independent particles, moved to HSE06's gap, without excitons, local fields, phonons or spin–orbit coupling", "program": "dft", "known_error": "In our tests on 54 crystals with direct gaps over 1.2 eV, it missed the refractive index measured below the gap by 3% on average, while Abbe numbers were about a quarter too high, and absorption near the edge was often only half the measured."}, "notes": ["The remaining notes are on the crystal's structure and ground state.", "The gap in r²SCAN is typically 20 to 30% too narrow, by our tests."], "caution": "The crystal's structure or ground state is in some doubt; see the notes after the results.", "values": {"refractive_index_at_long_wavelengths": 1.95, "electronic_permittivity": 3.79, "refractive_index_at_589_nm": 2.0, "refractive_index_at_589_nm_by_polarisation": {"at 4° from a": 1.92, "along b": 1.98, "nearly perpendicular to the ab plane": 2.1}, "birefringence_at_long_wavelengths": 0.159, "birefringence_at_589_nm": 0.183, "abbe_number": 26, "onset_of_direct_absorption_at_1_per_μm_eV": 4.78, "onset_above_band_gap_eV": 0.05, "onset_of_direct_absorption_at_10_per_μm_eV": 5.19, "direct_absorption_at_589_nm_per_μm": 0, "efficiency_of_an_ideal_solar_cell_0.5_μm_thick_by_direct_absorption_percent": 0.0}, "structure": {"cell": {"a": 9.163, "b": 5.259, "c": 6.496, "beta": 116.74}, "sites": [["Li", "4c", 0.1735, 0, 0.522], ["Sr", "2a", 0, 0.2909, 0], ["Ge", "2b", 0, 0.5261, 0.5], ["O", "4c", 0.1331, 0.3375, 0.4383], ["S", "4c", 0.1161, 0.7745, 0.8095]], "relaxed_in": "r²SCAN", "starting_structure": "a calculated one from the Open Quantum Materials Database"}, "ground_state": {"method": "r²SCAN", "program": "dft", "energy_above_hull_meV_per_atom": 56, "magnetic_order": "none"}, "notes_on_the_results": {"notes": ["Every transition is moved up by 0.62 eV, which makes the least direct gap 4.73 eV, as in HSE06. That is also its band gap.", "The transition across r²SCAN's least direct gap, at Γ, is allowed: its Kane energy 2|p|²/m is 2.90 eV, as a mean over polarisations.", "Some polarisation reaches 1 per μm at 4.74 eV, and at 5.04 eV all of them do, a spread of 0.30 eV. The first polarisation lies at 58° from c and the last along b, 90° apart.", "Up to 12 eV, the mean ε₂, smoothed by 0.1 eV, has peaks of 4.1 at 5.4 eV, 7.0 at 7.3 eV and 6.3 at 8.5 eV.", "The onsets share the error of HSE06's gap. In our tests on crystals other than halides to which it gave 4 to 6 eV, HSE06 missed 14 measured band gaps by 0.4 eV on average, nearly always too narrow, and 28 edges of absorption by as much, either way.", "The remaining notes are on the crystal's structure and ground state.", "The crystal's relaxation moved far from the starting structure."]}, "run_times": {"this_property": ["HSE06 single point with band energies (8 atoms, 36 k-points, bands at 7 k-points): 15 s on 16 vCPUs (Intel Xeon).", "r²SCAN single point with independent-particle optics (8 atoms, 120 k-points, 60-point k-mesh for the optics, 61 bands, k·p interpolation between the k-points): 26 s on 4 vCPUs (Intel Xeon).", "r²SCAN single point with independent-particle optics (8 atoms, 120 k-points, 1 k-point for the optics, 21 empty bands): 10 s on 4 vCPUs (Intel Xeon).", "Together these used 6.4 vCPU-minutes."]}}